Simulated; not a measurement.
{"property": "migration barrier of a dopant or an impurity", "host": "CoSi2", "host_structure": "fluorite-type", "guest": "As", "defect": "As on a site of Si, paired with a vacancy of Si", "definition": "The highest point of the lowest path that was found on which the guest can travel without end in at least one direction, counted from the defect's lowest form (a form is a relaxed local minimum). As for diffusion in equilibrium, the path needn't pass through that form, though a guest that starts there has to get out of it first. Only paths on which the vacancy stays within 3.8 Å of the guest's site count, so the path has any way that the vacancy needs round the guest as well as their exchange. At most one host atom may be on a site of another element, and it has to stay near the guest. It leaves out the energy to form the vacancy.", "method": "Plane-wave PAW DFT in our DFT code, on the host's r²SCAN lattice, with the supercell fixed and all atoms free. Forms were relaxed from many starts and joined by climbing-image elastic bands, in r²SCAN at 420 eV, in 96 sites with 2×2×2 k-points. In all it took 11 relaxations and 13 bands in r²SCAN. r²SCAN's barrier is from single points on the deciding structures, at 520 eV with 5×5×5 k-points. It has no spin polarisation. There is no zero-point, thermal, spin–orbit or added dispersion term.", "known_errors": "r²SCAN missed 10 measured activation energies of solutes in Cu and Al by 0.23 eV on average (at worst 0.56 too low). No other host was checked. The search can miss a lower form or path. A second one, with other random starts and twice the effort, moved 3 of 97 barriers by over 0.1 eV. VASP, on the same structures, came within 0.02 eV of 18 r²SCAN barriers of closed-shell defects in hosts with a gap, on average, and 0.11 at worst.", "migration_barrier_eV": {"r2SCAN": 2.03}, "r2SCAN_barrier_is_for_travel": "in all three dimensions", "highest_hop_in_which_the_guest_moves": {"top_over_the_lowest_form_eV": {"r2SCAN": 2.03}, "top_over_its_own_lower_end_in_r2SCAN_as_relaxed_eV": 1.99}, "directions": {"about": "These are r²SCAN's as relaxed, and those by extent count from form A. Directions and planes are in the conventional cell, and stand for their equivalents, which together may span more dimensions than one path does. All but the lowest had a lighter search, and so are upper bounds.", "r2SCAN_barriers_by_extent_of_travel_eV": {"in all three dimensions": 1.99}}, "path": {"about": "Structures and energies here are r²SCAN's as relaxed, before the final single points, and energies count from form A. A letter stands for all of a form's copies by symmetry, and a hop may be taken either way. Up to five of the lowest forms are listed, with those on the path. Other atoms than those named may lie well off their sites.", "forms": {"A": {"r2SCAN_energy_eV": 0.0, "is": "As on a site of Si, with a site of Si empty 2.7 Å from its own. Nearest to the guest are 4 Co at 2.28 to 2.31 Å and 5 Si at 2.70 to 2.73 Å."}, "B": {"r2SCAN_energy_eV": 0.27, "is": "As on a site of Si, with a site of Si empty 3.8 Å from its own. Nearest to the guest are 4 Co at 2.30 to 2.35 Å and 6 Si at 2.67 to 2.75 Å."}, "C": {"r2SCAN_energy_eV": 0.69, "is": "As on a site of Si, with a site of Co empty 2.3 Å from its own, and a host atom on another element's site. Nearest to the guest are 4 Co at 2.33 to 2.40 Å, 2 Si at 2.61 Å and 2 Si at 2.86 Å."}, "D": {"r2SCAN_energy_eV": 0.95, "is": "As on a site of Si, with a site of Co empty 2.3 Å from its own, and a host atom on another element's site. Nearest to the guest are 3 Co at 2.32 Å and 6 Si at 2.62 to 2.82 Å."}}, "hops": [{"hop": 1, "between": ["B", "A"], "largest_moves": "Si by 2.8 Å", "r2SCAN_energies_along_it_eV": [0.27, 0.53, 1.16, 1.65, 1.91, 1.74, 0.93, 0.26, 0.0]}, {"hop": 2, "between": ["A", "A"], "largest_moves": "As by 2.6 Å", "r2SCAN_energies_along_it_eV": [0.0, 0.26, 1.46, 1.99, 1.65, 0.83, 0.26, 0.0], "is_the_highest": true}], "a_sequence_of_hops_that_repeats": [1, 1, 2], "at_the_highest_saddle": "Nearest to the guest are 2 Co at 2.15 Å and 2 Co at 2.65 Å."}, "r2SCAN_as_relaxed_by_sites_in_the_supercell_eV": {"96": 1.99}, "structures": {"about": "The cells are the host's r²SCAN ones. The atoms are those within 4.5 Å of the guest, in Å from it, as r²SCAN relaxed them. The saddle needn't lie beside the lowest form.", "space_group": "Fm-3m (225)", "conventional_cell_ang": [[5.315, 0.0, 0.0], [0.0, 5.315, 0.0], [0.0, 0.0, 5.315]], "supercell_ang": [[0.0, -10.63, 0.0], [-10.63, 0.0, 0.0], [0.0, 0.0, -10.63]], "lowest_form": ["As 0.00 0.00 0.00", "Co -1.28 1.28 1.40", "Co 1.28 -1.28 1.40", "Co 1.33 1.33 -1.35", "Co -1.33 -1.33 -1.35", "Si 0.01 2.70 -0.01", "Si 2.70 0.01 -0.01", "Si -0.01 -2.70 -0.01", "Si -2.70 -0.01 -0.01", "Si 0.00 0.00 -2.73", "Si -2.62 2.62 0.02", "Si 2.62 -2.62 0.02", "Si 2.66 2.66 -0.03", "Si -2.66 -2.66 -0.03", "Si 2.66 0.00 -2.68", "Si 0.00 2.66 -2.68", "Si 0.00 -2.66 -2.68", "Si -2.66 0.00 -2.68", "Si 2.71 0.00 2.63", "Si 0.00 -2.71 2.63", "Si -0.01 2.72 2.63", "Si -2.72 0.01 2.63", "Co -1.22 -1.22 3.84", "Co 1.22 1.22 3.84", "Co 3.97 -1.33 -1.34", "Co -1.33 3.97 -1.34", "Co 1.33 -3.97 -1.34", "Co -3.97 1.33 -1.34", "Co 4.01 1.34 1.30", "Co -1.34 -4.01 1.30", "Co 1.34 4.01 1.30", "Co -4.01 -1.34 1.30", "Co 1.34 -1.34 -4.01", "Co -1.34 1.34 -4.01"], "highest_saddle": ["As 0.00 0.00 0.00", "Co 1.14 -1.82 0.00", "Co -1.82 1.14 0.00", "Co 0.86 0.86 -2.36", "Co 0.86 0.86 2.36", "Si -0.37 2.48 -1.29", "Si 2.48 -0.37 1.29", "Si -0.37 2.48 1.29", "Si 2.48 -0.37 -1.29", "Si -3.03 -0.29 -1.32", "Si -0.29 -3.03 1.32", "Si -0.29 -3.03 -1.32", "Si -3.03 -0.29 1.32", "Co -1.55 -1.55 -2.58", "Co -1.55 -1.55 2.58", "Si 2.34 2.34 -1.29", "Si 2.34 2.34 1.29", "Co 3.73 1.02 0.00", "Co 1.02 3.73 0.00", "Si -0.30 -0.30 4.01", "Si -0.30 -0.30 -4.01", "Si -3.04 2.43 -1.37", "Si 2.43 -3.04 1.37", "Si -3.04 2.43 1.37", "Si 2.43 -3.04 -1.37", "Si -2.93 -2.93 -1.32", "Si -2.93 -2.93 1.32"]}, "warnings_in_any_run_including_those_set_aside": {"cutoff_below_recommended": "The cutoff of 420 eV is below the recommended 500 eV.", "neb_end_point": "The last end point is at least 0.649 eV higher than another geometry on the same side of the energy maximum, so the barrier from this end point is underestimated."}, "run_times": ["a stretch of the search, which is many r²SCAN relaxations and elastic bands, in our DFT code, 2 runs (95 atoms): 2,080 to 3,376 s each on 16 vCPUs (AMD EPYC).", "r²SCAN single point, at the higher cutoff and on the finer mesh, in our DFT code, 4 runs (95 atoms): 310 to 345 s each on 16 vCPUs (AMD EPYC)."]}